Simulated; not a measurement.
{"formula": "La3Pd2Cu4", "space_group": "C2/m", "property": "relaxed structure and formation energy", "method": {"name": "r²SCAN", "program": "dft", "known_error": "On alloys and other crystals with few anions or none in our tests, it missed measured formation enthalpies by 0.05 eV per atom and volumes by 1.5% on average. Its competing phases and elements may have used any of our builds. Put on one zero, their energies agreed within 0.13 meV per atom in nine of ten, but about one magnetic run in fifty ended in another state."}, "notes": ["A learned potential took the relaxation's first steps, and DFT finished it. No distortion of lower symmetry was looked for, except any that an order of spins or orbitals brings, so the crystal may be unstable against one.", "The hull is built from a list of measured and predicted phases of these elements, in the same method. Most of those were relaxed by a learned potential and then loosely by DFT, which in a few left the potential's cell as it was.", "In our tests the cohesive energies of 22 transition metals missed by 0.4 eV per atom on average, and a compound carries its elements' errors in proportion.", "The states at the Fermi level are averaged over about 0.1 eV.", "A label such as La1 counts that element's sites, in the structure's order.", "The formation energy is relative to double hcp La, fcc Pd (ferromagnetic in r²SCAN, unlike the real metal; the moments lower that metal by about 10 meV per Pd atom) and fcc Cu.", "Our list of phases has no other structure of this formula, so none was compared."], "values": {"formation_energy_eV_per_atom": -0.445, "energy_above_hull_meV_per_atom": 13, "cohesive_energy_eV_per_atom": 4.4, "band_gap_eV": 0.0, "states_at_fermi_level_per_eV_per_atom": 0.67, "unenhanced_sommerfeld_coefficient_mJ_per_K2_per_mol_of_atoms": 1.59, "density_g_per_cm3": 7.66, "volume_Å3_per_atom": 21.27, "magnetic_order": "none", "dimensions_of_bonding": 3, "is_polar": false, "nearest_neighbours_Å": {"Cu–Cu": 2.41, "Pd–Cu": 2.56, "La–Pd": 3.13, "La–Cu": 3.14}, "neighbours": {"La1": "4 Pd at 3.13 Å, 8 Cu (2 at 3.15, 4 at 3.21 and 2 at 3.22 Å) and 2 La at 3.87 Å", "La2": "8 Cu at 3.14 to 3.26 Å, 4 Pd (2 at 3.14, 1 at 3.22 and 1 at 3.27 Å) and 2 La at 3.87 and 3.91 Å", "Pd": "3 Cu (2 at 2.56 and 1 at 2.57 Å) and 6 La at 3.13 to 3.27 Å", "Cu1": "1 Cu at 2.41 Å, 2 Pd at 2.56 Å and 6 La at 3.14 to 3.26 Å", "Cu2": "2 Cu at 2.43 Å, 1 Pd at 2.57 Å and 6 La at 3.15 to 3.21 Å"}, "lowest_mixture_of_other_formulas": [{"formula": "LaCu5", "space_group": "P6/mmm", "share_of_atoms": 0.444, "formation_energy_eV_per_atom": -0.137, "structure_is_from": "the Materials Project"}, {"formula": "LaPd", "space_group": "Cmcm", "share_of_atoms": 0.444, "formation_energy_eV_per_atom": -0.844, "structure_is_from": "the Materials Project"}, {"formula": "LaCu2", "space_group": "P6/mmm", "share_of_atoms": 0.111, "formation_energy_eV_per_atom": -0.195, "structure_is_from": "the Materials Project"}], "energy_above_that_mixture_meV_per_atom": 13}, "structure": {"cell": {"a": 10.925, "b": 4.299, "c": 8.555, "beta": 107.65}, "sites": [["La", "2a", 0, 0, 0], ["La", "4i", 0.3306, 0, 0.3357], ["Pd", "4i", 0.3885, 0, 0.7274], ["Cu", "4i", 0.0486, 0, 0.391], ["Cu", "4i", 0.2736, 0, 0.9493]], "relaxed_in": "r²SCAN", "before_relaxation": {"source": "a calculated one from the Alexandria database", "space_group": "C2/m", "cell": {"a": 10.934, "b": 4.342, "c": 8.64, "beta": 108.75}, "sites": [["La", "2a", 0, 0, 0], ["La", "4i", 0.3302, 0, 0.3362], ["Pd", "4i", 0.3892, 0, 0.7283], ["Cu", "4i", 0.0488, 0, 0.3912], ["Cu", "4i", 0.2742, 0, 0.9489]]}}, "notes_on_the_results": {"notes": ["The relaxed crystal is itself among the listed phases, one from Alexandria.", "No lower state came from starting with parallel or opposed spins."]}, "run_times": {"relaxation_and_ground_state": ["The learned potential PET-MAD, first guess at the structure, which DFT may not use (9 atoms): 14 s on 4 vCPUs (AMD EPYC).", "r²SCAN single point, 4 runs (9 atoms): from 11 s to 13 s (both of those: 192 k-points, light settings) on 4 vCPUs (AMD EPYC), summing to 48 s.", "r²SCAN single point, 9 runs: from 9 s (9 atoms, 192 k-points, spin-polarised, light settings) to 27 s (18 atoms, 96 k-points, spin-polarised, light settings) on 16 vCPUs (AMD EPYC), summing to 2.2 min.", "r²SCAN relaxation, 2 runs (9 atoms): 19 s (240 k-points, 6 steps) and 23 s (480 k-points, 5 steps) on 16 vCPUs (AMD EPYC).", "r²SCAN single point with band energies (9 atoms, 240 k-points, bands at 353 k-points): 22 s on 16 vCPUs (AMD EPYC).", "Together these used 57 vCPU-minutes."]}}